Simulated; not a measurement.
{"formula": "Sn3Se4", "space_group": "C2/m", "property": "surface energy and work function", "of": {"face": "(1 0 0)", "termination": "half a plane of Sn, with 2 Se at 1.75 Å beneath it as cut"}, "method": {"name": "r²SCAN+rVV10 on a slab", "program": "dft", "known_error": "In our r²SCAN tests, work functions were 0.2 eV too low on average and up to 0.7 (37 faces of 16 crystals), and five elements' mean surface energies within 21% of measurement; compounds' are untested."}, "notes": ["The surface stress is rough: in our test on one face of a metal, it went from 0.8 to 1.9 N/m with the mesh and the thickness.", "The cut leaves half of one plane on each side, and a face that ends in a whole plane can have very different values.", "The cut breaks 10.8 Sn–Se (2.86 to 2.88 Å) bonds per nm², for the two new faces together.", "The slab is bare and stoichiometric. A learned potential (PET-OMat) chose its cut and starting positions, from which r²SCAN+rVV10 relaxed it, with its middle held. A reconstruction may have been missed, and no other thickness was tried.", "The values leave out spin–orbit coupling."], "caution": "Some of these results are doubtful; see the notes after them.", "values": {"surface_energy_J_per_m2": 0.29, "work_function_eV": 4.61, "tensile_surface_stress_averaged_over_directions_N_per_m": 0.6, "outer_atoms_move_out_from_slab_middle_A": {"Sn": -0.01}}, "structure": {"cell": {"a": 15.447, "b": 3.996, "c": 6.934, "beta": 115.95}, "sites": [["Sn", "2a", 0, 0, 0], ["Sn", "4i", 0.2639, 0, 0.2762], ["Se", "4i", 0.125, 0, 0.4535], ["Se", "4i", 0.3735, 0, 0.0292]], "relaxed_in": "r²SCAN+rVV10", "starting_structure": "a calculated one from the Alexandria database", "slab": {"atoms": 28, "thickness_A": 13.9, "surface_cell": {"a": 4.0, "b": 13.87, "gamma": 90.0}}}, "ground_state": {"method": "r²SCAN+rVV10", "program": "dft", "energy_above_hull_meV_per_atom": 67, "magnetic_order": "none"}, "notes_on_the_results": {"notes": ["The atoms of so soft a crystal can stay where the learned potential left them, with forces under the limit, so the outer atoms' moves are unsure.", "Another cut of this face gives 0.25 J/m², as the mean of its two sides.", "The remaining notes are on the crystal's structure and ground state.", "Another structure of this formula, one from Alexandria in space group R-3m, lies 27 meV per atom below the crystal."]}, "run_times": {"this_property": ["The learned potential PET-OMat, first guess at the structure, which DFT may not use (7 atoms): 10 s on 4 vCPUs (AMD EPYC).", "The learned potential PET-OMat, screening and relaxations of candidate slabs, 3 runs (at most 112 atoms): from 33 s (1 face) to 3.1 min (16 faces) on 16 vCPUs, summing to 4.3 min.", "r²SCAN+rVV10 relaxation in a fixed cell, 5 runs (cell with vacuum): from 33 s (14 atoms, 60 k-points, 6 steps) to 2.5 min (42 atoms, 25 k-points, 6 steps) on 16 vCPUs (AMD EPYC), summing to 6.1 min.", "r²SCAN+rVV10 single point, 10 runs: from 21 s (7 atoms, 1,078 k-points) to 2.1 min (42 atoms, 49 k-points, cell with vacuum) on 16 vCPUs (AMD EPYC), summing to 8.0 min.", "Together these used 4.9 vCPU-hours.", "These runs were for 5 cuts of its faces together."]}}